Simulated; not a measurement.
{"film": "Ru", "face": "Ru(10-11)", "precursor": "Ru(C6H6)(chd)", "co_reactants": ["O2"], "abbreviations": {"chd": "1,3-cyclohexadiene, C6H8", "C6H6": "benzene, C6H6"}, "about": "A calculated cycle of thermal atomic layer deposition (ALD), in growth on one face of the film itself, so it says nothing of nucleation on another material. Its values are calculated, and use a measurement only where they say so. The precursor and the process may never have been tried, and volatility wasn't calculated. * marks an adsorbed species, (g) a gas and (s) a solid. Formulas show which atoms are joined, and no multiple bonds.", "caveat": "In rev-vdW-DF2's tests of this slab with Cl, CO and an adatom, a finer k-mesh than the energies' moved an energy of adsorption by up to 0.02 eV (1.0%), a wider cell (where the site was the same) by 0.008 eV (0.4%), and more held layers by 0.09 eV (4.8%), where the percentages are of those energies' mean size.", "series": ["Thermal ALD on Ru(10-11) with O2, in which the metal's precursor changes", "Thermal ALD on Ru(10-11) from Ru(C6H6)(chd), in which the co-reactant changes", "Thermal ALD from Ru(C6H6)(chd) and O2, in which the film or its face changes"], "conditions": "Ru(C6H6)(chd) at 10 Pa for 2 s, then O2 at 100 Pa for 10 s, each followed by 5 s in vacuum.", "method": {"slab": "The slab was cut from the crystal at rev-vdW-DF2's lattice (a = 2.711, c = 4.276 Å), and is 6.5 Å thick, with its lowest 50% of atoms held. In rev-vdW-DF2 its surface energy is 10% above that of the lowest face that was tried, (0001).", "dft": "Plane-wave PAW DFT in our DFT code. Each adsorbed fragment and each step was calculated alone on a slab about 11 to 14 Å wide. Learned potentials proposed poses and paths, and rev-vdW-DF2 gave the structures and the adsorbates' harmonic vibrations. r²SCAN+rVV10, optB88-vdW and RPBE are single points on those. optB88-vdW is close kin to rev-vdW-DF2, so their agreement shows little. RPBE has no dispersion, and can leave a molecule unbound on those structures, which acts as a false barrier to its landing, so its kinetics means little for bulky precursors.", "network": "The steps were listed by rule: the loss of each ligand, the scissions of small fragments, chosen transfers of H and of ligands, and the ways to volatile products. A step outside that list may be faster. A metal complex or silane that any of our cycles doses is taken only in the pose in which it lands, even where a step makes it on the face. Some have a form that is lower by 0.2 to about 2 eV, so such a step can be far too slow. A larger ligand breaks down only by the one or two routes that a rough search with the learned potential PET-MAD found easiest, and takes H in one order. That choice matters: for one Ru precursor, adding other cycles' carbon fragments cut the growth 7 to 600 times, and the precursor's own deposition thousands of times.", "rates": "Harmonic transition-state theory, on the adsorbates' own modes less a saddle's lowest, with those under 50 cm⁻¹ raised to that, and ideal gases with their full entropy. There's no tunnelling, and equivalent paths count once. Diffusion and a molecule's landing in its adsorbed state are assumed to have no barrier. An atom joins or leaves a solid, with no barrier, as a bare adatom. On a flat face a lone one usually lies well above the solid, so the last ligand may leave more easily at a real step or island. A metal atom can also do so with one of the face's O, as at a kink, and in a further run with one halogen. Either can give etching, which may or may not be real. Where DFT's layers of a compound film's own elements, or of Al or Zn, gather into islands, atoms also pass straight between those and the solids, which can speed etching as well as growth, though a step's values are a lone adatom's. Other atoms first have to leave theirs.", "simulation": "Our own mean-field rate equations, with 15 sites a nm² and nothing fitted to measurements, ran from the clean face for up to 100 cycles. Residues can go on building up for thousands, so even a growth that isn't marked as still changing may later fall, or stop. By-products never return, one with a metal, Si or B but no C or H leaves no faster than its vapour pressure in that functional allows (where it isn't also a reactant, and the calculated solids and 100 Pa of O2 can make it up; RPBE's is often many powers of ten above the others', and can give false etching), and the face keeps its structure. In a cycle, residues stay on top and block the face, and a solid that their chemical potentials favour is only noted. The precursor was also run by itself, on the steps that all its cycles on this face share, and once more with its metal's carbides, nitrides, oxides and phosphides free to grow and one atomic layer of the film within reach. Any carbon of its own can also become graphite, with no barrier, in a third such run, and in no other. In those three its own O, and its N except on a nitride, are crowded as its other fragments are. No other solid has a surface of its own, so the model can miss the growth of an oxide that ends a real window. The cycles ended sooner only where they repeated exactly, or were very slow to integrate. Any others are marked as still changing if their deposit varied by over 5% plus 0.005 atoms a nm² in the last 30, unless they swing. A swing's mean can depend on the time steps. Bare foreign adatoms that are under 1e-20 a site name no solid, unless the face also holds islands of them, or bare carbon chains.", "crowding": "A fragment's binding weakens as in DFT's layers of it, or of one with the same two or more atoms other than H, and steeply beyond the densest, which a small cell can make too sharp for a large ligand. Any other, and NH3, is raised by the layer's spreading pressure times its van der Waals footprint, and if it's volatile by at most its binding. Any attraction in DFT's layers is left out, unless single atoms gather into islands. A gas with a calculated vapour pressure counts as volatile above 1e-4 Pa, a sharp switch that can itself start or stop the growth. Only this cycle's own layers lend their curves, so another cycle on this face may crowd the same fragment differently. A molecule that may lie on top of the layer takes almost no room, so one that evaporates slowly can pile up past a layer. A metal complex's saddle is raised as its reactants are, and any other by the mean of its two sides. There are no hydrogen bonds between unlike species, so NH3 and H2O are hindered too much. In 5678 of our rev-vdW-DF2 calculations of a fragment or a saddle in a layer of another, made after this rule was chosen, the mean rise was 0.52 eV, and 0.80 eV by this rule, whose mean error was 0.50 eV (77% of the rises' mean size). 40% of those layers were of O, CO, Cl or F, and 75% on pure metals. A full layer can jam, since a step's products need their whole size in it, which can give a false lack of growth. Growth can be very sensitive to those sizes: making one residue 7% smaller cut one cycle's a hundredfold, and giving fragments that differ only in H their own sizes, in place of one, moved some onsets by over 200 K, in several functionals alike. The model also assumes that H crowds only H, that bare metal atoms crowd only each other, that a co-reactant's own O, N, halogen, Si, B, Al or Zn species crowd only each other (but for O beside a halide or oxide precursor), and that all the rest crowd each other. In DFT's layers those groups do crowd each other. The assumption stands in for a real layer's defects and for reactions on top of it, so the groups' amounts can add up to more than a real face holds. One further run has a single group. Where a layer was calculated in two cells, and its lone fragment binds more strongly in the wider one than in the narrower, that gain is left out, as is any smaller repulsion. Here an adsorbed metal atom with two or more O and nothing else is crowded as those O are, since by its footprint it would take the place of a layer of O. DFT's few cells of such oxides among O crowd them less than that, so their escape may be underestimated."}, "checks_against_measurements": ["This model missed our pass mark against published processes (70% of each outcome right, and temperatures within 50 K, better than guessing their median and 75% in order). So did an earlier version, whose cases guided its changes. It ran at its own doses, on flat faces, and is fitted to no case, but wasn't built blind to any. Growth counted, self-limited or not, at any temperature that the paper tried, unless one foreign solid stayed favoured. The figures are rev-vdW-DF2's. Its new cases are too few for a pass. Of 6 processes that grew the metal, it grew it in 3, but all of those are just old cases with one more dose. In 6 that grew an oxide or a nitride, it grew no metal, but nothing else either. For 7 precursors, its temperatures of decomposition were a mean 219 K from the published ones (42% of the absolute temperature; +162 K with its sign), or 120 K (23%; +40 K) if their carbon can become graphite, against 85 K for guessing their median. Many of the published ones are only upper bounds, and one is disputed. On the old cases, which are no test of the changes, it grew the metal in 19 of the 24 that did (RPBE in 4, and rev-vdW-DF2 in 2 if every adsorbate crowds every other), and wrongly in 3 of the 11 that didn't. It was off by 78 K (16%; +58 K) in 18 lowest reported temperatures of growth, against 47 K for guessing, and by 267 K (50%; +255 K) in 8 of decomposition, or 126 K (24%; +37 K) with graphite, against 86 K. Temperatures outside 50 to 650 °C count as those ends, and without graphite 9 of the 15 precursors didn't decompose below 650 °C. Most of the processes that grew the metal burn the ligands of Ru, Rh or Ir, and none confirms the model's growth from a chloride, or of a silicide or an aluminide.", "The model also missed our pass mark on published processes for Co, Cu, Ni, Pt, W and four nitrides, with no silicide or aluminide among them. They were listed beforehand, but the model was then changed after runs on closely related cycles, and a few weren't calculated. In rev-vdW-DF2 it grew the metal in 13 of 15 that did (7 if every adsorbate crowds every other, and 4 in RPBE), though two of those were only a Cu precursor's own decomposition. The count stayed at 13 until more of nitrogen's steps were added, which made it 14, but that came after these results had been seen, so the gain is no test. It grew the metal in just 2 of 12 more that had been set aside as poorer tests. It grew a conducting nitride in 2 of 10 that did, and only from 450 °C. Of 28 that gave an oxide, another nitride or nothing, it wrongly grew the conductor in 11 (4 with that crowding), and nothing in 14. With O₂ or O₃ as the only co-reactant, all 12 processes of Co, Cu, Ni and W really gave oxides, but it gave the metal in 7. It was off by a mean 122 K (23% of the absolute temperature; +89 K with its sign) in 11 lowest reported temperatures of growth, most of all on the nitrides, against 79 K for guessing their median. In 11 temperatures of decomposition, many only bounds and none on Cu or Ni, it was off by 264 K (51%; +264 K), or 135 K (26%; +84 K) with graphite, against 66 K. Those figures count as 650 °C the 2 that didn't grow below that, and the 7 that didn't decompose (1 with graphite).", "Against the tabulated enthalpies of 26 whole reactions of 12 precursors (halides, carbonyls and RuO₄), for each molecule of precursor, the mean absolute error was 1.57 eV (47% of the mean size) in rev-vdW-DF2, 1.59 (47%) in r²SCAN+rVV10, 1.94 (57%) in optB88-vdW and 1.76 (52%) in RPBE. Every one was too far uphill in every method, so the methods' spread doesn't show this error. VASP repeated three of them in all but RPBE, and was a further 0.05 to 0.36 eV uphill (2% to 13% of the error). In rev-vdW-DF2, 93 differences between them of over 0.3 eV (5.1 on average) were 15% off, and 95% had the right sign. So rev-vdW-DF2 missed our pass mark (0.5 eV and 15%). For 3 that burn two precursors' ligands, the mean absolute error was 5.53 eV (8.9% of the mean size) in rev-vdW-DF2, 4.46 (7.1%) in r²SCAN+rVV10, 5.67 (9.1%) in optB88-vdW and 4.88 (7.8%) in RPBE. So rev-vdW-DF2 missed our pass mark (the same).", "Against 15 barriers of small molecules on Ru, Rh, Ir and NiAl, derived from measurements (three are those of functionals that match molecular beams, one of them RPBE), the mean absolute error was 0.41 eV (46% of the mean size) in rev-vdW-DF2, 0.50 (55%) in r²SCAN+rVV10, 0.35 (39%) in optB88-vdW and 0.16 (18%) in RPBE. On average rev-vdW-DF2 put the 7 from the gas 0.56 eV (77%) too low, the 5 splittings on the surface 0.29 eV (31%) too low and the 3 recombinations 0.28 eV (22%) too high. In rev-vdW-DF2, 29 differences between them of over 0.2 eV (0.87 on average) were 58% off, and 86% had the right sign. So rev-vdW-DF2 missed our pass mark (0.2 eV and 25%, with differences under 50% off and 85% right in sign). RPBE met it. Trends between faces are barely tested. No measured case had a halogen, a precursor or a large ligand, or was on Mo or a silicide.", "Against 9 binding energies of H, O and small molecules on Ru, Rh and Ir, derived from measurements, the mean absolute error was 0.33 eV (29% of the mean size) in rev-vdW-DF2, 0.49 (43%) in r²SCAN+rVV10, 0.33 (29%) in optB88-vdW and 0.29 (25%) in RPBE. In rev-vdW-DF2, all of them were too strong. RPBE's error is mostly that of NH₃ and two alkanes, which it binds too weakly or not at all. In rev-vdW-DF2, 7 differences between them of over 0.2 eV (0.61 on average) were 25% off, and 100% had the right sign. So rev-vdW-DF2 missed our pass mark (0.2 eV and 25%, with differences under 50% off and 85% right in sign). Trends between faces are barely tested. No measured case had a halogen, a precursor or a large ligand, or was on Mo or a compound."], "this_network": {"fragments": 94, "steps": {"with a saddle": 159, "with no saddle on their lowest proposed path": 1, "with an estimated top": 6}, "layers": 12}, "how_steps_are_given": "Each functional's list is the reaction energy and the barrier (electronic, in eV), and log10 of the rate constant per second at 200, 300 and 400 °C. All are for the bare face, and count from reactants that lie apart, so crowding changes them. A rate is the constant times each reactant's coverage, and a landing's is for one site at its dose's pressure. The bonds and the prefactor are rev-vdW-DF2's, and the prefactor goes with the electronic barrier at 300 °C. The lists of fastest steps rank only scissions, chosen transfers and desorption, and not additions or most other reverse steps, which may be faster.", "cycle": {"simulation": "rev-vdW-DF2's at 350 °C", "outcome": "self-limited growth", "its last cycle's balance for each Ru atom, to two figures, without traces but with side reactions, which an endless supply of gas can make huge": "Ru(C6H6)(chd)(g) + 9 O2(g) → Ru(s) + 0.53 C6H6(g) + 7.1 CO2(g) + 1.7 CO(g) + 3.3 H2(g) + 2.1 H2O(g)", "route": "One closed route along that cycle's net flows, for one unit of Ru. Others run beside it, so its net reaction needn't be the balance.", "net": {"reaction": "Ru(C6H6)(chd)(g) + 12 O2(g) → Ru(s) + 12 CO2(g) + 7 H2(g)", "electronic energy, and free energy at 200, 300 and 400 °C with each gas at 1 bar, in eV": {"rev-vdW-DF2": [-48.17, -52.3, -52.98, -53.67], "r²SCAN+rVV10": [-47.15, -51.28, -51.95, -52.65], "optB88-vdW": [-48.51, -52.64, -53.31, -54.01], "RPBE": [-47.76, -51.89, -52.57, -53.27]}, "agreement": "The functionals agree on the sign at 300 °C, where they differ by up to 1.36 eV, or 3% of its mean size.", "by_other_methods": {"about": "Enthalpy at 298 K, partly from measurement. The gases and the solid's free atoms are in each method, in Gaussians, with rev-vdW-DF2's vibrations. The atoms condense by their elements' measured enthalpies of sublimation (CRC Handbook, 2000), and a compound forms from its elements in rev-vdW-DF2. It has no spin–orbit coupling, whose lowering of a heavy atom would put deposition further downhill. No rate or simulation uses it. Against the tabulated enthalpies of 12 reductions of gaseous halides and oxides by H₂, the mean absolute error was 0.46 eV (20% of the mean size) in ωB97M-V, 0.55 (23%) in ωB97M(2) and 0.35 (15%) in CCSD(T). So ωB97M-V missed our pass mark (0.5 eV and 15%). On the 26 reactions by which the slabs' methods were checked, the mean absolute error was 0.72 eV (21% of the mean size) in ωB97M-V, 0.85 (25%) in ωB97M(2) and 0.32 (9.4%) in CCSD(T). On the 3 that burn ligands, the mean absolute error was 1.68 eV (2.7% of the mean size) in ωB97M-V, 1.68 (2.7%) in ωB97M(2) and 0.32 (2.1%) in CCSD(T) (on the 1 that gave a value). No scored case had Rh or Ir.", "enthalpy_at_25_°C_eV": {"CCSD(T)": -51.13, "ωB97M-V": -50.71, "ωB97M(2)": -50.28}}}, "doses": [{"dose": "Ru(C6H6)(chd)", "sum": "Ru(C6H6)(chd)(g) + 8 O* → Ru(s) + 4 CO2(g) + 7 H2(g) + 8 C*", "steps": [{"step": "Ru(C6H6)(chd)(g) → Ru(C6H6)(chd)*", "rev-vdW-DF2": [-1.96, 0.0, 3.7, 3.7, 3.6], "r²SCAN+rVV10": [-2.35, 0.0, 3.7, 3.7, 3.6], "optB88-vdW": [-1.88, 0.0, 3.7, 3.7, 3.6], "RPBE": [-0.14, 0.0, -0.2, -0.3, -0.4]}, {"step": "Ru(C6H6)(chd)* → Ru(cyclo[CCHCHCHCHCH])(chd)* + H*", "rev-vdW-DF2": [-3.16, 0.55, 9.6, 10.3, 10.8], "r²SCAN+rVV10": [-3.43, 0.55, 9.6, 10.3, 10.9], "optB88-vdW": [-3.02, 0.7, 8.1, 9.1, 9.8], "RPBE": [-2.12, 0.9, 5.9, 7.2, 8.2], "bonds_at_the_saddle": "C–H 1.58 Å", "log10_prefactor": 15.2}, {"step": "Ru(cyclo[CCHCHCHCHCH])(chd)* → Ru(chd)* + cyclo[CCHCHCHCHCH]*", "rev-vdW-DF2": [-0.2, 6.4, 7.6, 8.4], "r²SCAN+rVV10": [-0.26, 0.72, 5.7, 7.0, 8.0], "optB88-vdW": [-0.17, 0.65, 6.5, 7.7, 8.6], "RPBE": [-0.03, 0.63, 6.7, 7.9, 8.7], "bonds_at_the_saddle": "Ru–C 2.44 Å", "log10_prefactor": 13.4}, {"step": "Ru(chd)* → Ru(cyclo[CH2CHCHCHCHCH])* + H*", "rev-vdW-DF2": [-0.67, 8.3, 9.2, 9.9], "r²SCAN+rVV10": [-0.79, 7.3, 8.4, 9.2], "optB88-vdW": [-0.51, 7.7, 8.8, 9.5], "RPBE": [-0.35, 0.26, 11.5, 11.9, 12.2], "bonds_at_the_saddle": "C–H 1.48 Å", "log10_prefactor": 14.2}, {"step": "Ru(cyclo[CH2CHCHCHCHCH])* → Ru* + cyclo[CH2CHCHCHCHCH]*", "rev-vdW-DF2": [-0.18, 0.59, 6.9, 7.9, 8.7], "r²SCAN+rVV10": [-0.14, 0.68, 5.9, 7.2, 8.0], "optB88-vdW": [-0.2, 0.61, 6.7, 7.8, 8.6], "RPBE": [-0.13, 0.77, 4.9, 6.4, 7.4], "bonds_at_the_saddle": "Ru–C 3.32 Å", "log10_prefactor": 13.1}, {"step": "cyclo[CH2CHCHCHCHCH]* → C6H6* + H*", "rev-vdW-DF2": [-0.8, 0.26, 10.2, 10.6, 10.9], "r²SCAN+rVV10": [-0.92, 0.22, 10.6, 10.9, 11.1], "optB88-vdW": [0.37, 9.1, 9.7, 10.1], "RPBE": [-0.6, 0.42, 8.5, 9.2, 9.6], "bonds_at_the_saddle": "C–H 1.16 Å", "log10_prefactor": 12.9}, {"step": "C6H6* → cyclo[CCHCHCHCHCH]* + H*", "rev-vdW-DF2": [-0.06, 8.3, 9.2, 9.8], "r²SCAN+rVV10": [-0.11, 0.6, 8.0, 8.9, 9.6], "optB88-vdW": [-0.01, 0.61, 7.9, 8.8, 9.5], "RPBE": [-0.03, 0.61, 8.0, 8.9, 9.5], "bonds_at_the_saddle": "C–H 1.63 Å", "log10_prefactor": 14.2}, {"step": "cyclo[CCHCHCHCHCH]* → cyclo[CCCHCHCHCH]* + H*", "times": "2", "rev-vdW-DF2": [-0.23, 0.48, 9.3, 10.0, 10.5], "r²SCAN+rVV10": [-0.28, 0.5, 9.0, 9.8, 10.3], "optB88-vdW": [-0.19, 0.51, 9.0, 9.8, 10.3], "RPBE": [-0.21, 0.5, 9.1, 9.8, 10.4], "bonds_at_the_saddle": "C–H 1.63 Å", "log10_prefactor": 14.2}, {"step": "cyclo[CCCHCHCHCH]* → CCHCHCHCHC*", "times": "2", "rev-vdW-DF2": [1.28, 0.5, 2.8, 4.4], "r²SCAN+rVV10": [-0.77, 1.32, 0.1, 2.5, 4.1], "optB88-vdW": [-0.43, 1.34, -0.1, 2.3, 4.0], "RPBE": [-0.54, 1.31, 0.2, 2.6, 4.2], "bonds_at_the_saddle": "C–C 1.86 Å", "log10_prefactor": 14.1}, {"step": "CCHCHCHCHC* → CCHCHCCHC* + H*", "times": "2", "rev-vdW-DF2": [-0.48, 0.25, 11.5, 11.8, 12.0], "r²SCAN+rVV10": [-0.53, 0.26, 11.4, 11.7, 12.0], "optB88-vdW": [-0.44, 0.28, 11.1, 11.5, 11.8], "RPBE": [-0.46, 0.27, 11.3, 11.7, 11.9], "bonds_at_the_saddle": "C–H 1.56 Å", "log10_prefactor": 14.0}, {"step": "CCHCHCCHC* → CHCCHCHC* + C*", "times": "2", "rev-vdW-DF2": [-0.06, 1.31, -0.1, 2.3, 4.0], "r²SCAN+rVV10": [-0.14, 1.35, -0.5, 2.0, 3.7], "optB88-vdW": [0.0, 1.32, -0.2, 2.2, 3.9], "RPBE": [-0.02, 1.3, 0.0, 2.4, 4.1], "bonds_at_the_saddle": "C–C 1.96 Å", "log10_prefactor": 13.9}, {"step": "CHCCHCHC* → CCHCHC* + CH*", "times": "2", "rev-vdW-DF2": [-1.01, 7.2, 8.2, 9.0], "r²SCAN+rVV10": [-1.15, 0.56, 7.3, 8.3, 9.0], "optB88-vdW": [-0.9, 0.65, 6.3, 7.5, 8.3], "RPBE": [-0.92, 6.7, 7.8, 8.5], "bonds_at_the_saddle": "C–C 1.89 Å", "log10_prefactor": 13.2}, {"step": "CCHCHC* → 2 CHC*", "times": "2", "rev-vdW-DF2": [0.2, 1.47, -1.1, 1.5, 3.4], "r²SCAN+rVV10": [0.11, 1.52, -1.6, 1.1, 3.0], "optB88-vdW": [0.28, 1.5, -1.4, 1.2, 3.1], "RPBE": [0.21, 1.53, -1.7, 1.0, 2.9], "bonds_at_the_saddle": "C–C 2.02 Å", "log10_prefactor": 14.5}, {"step": "CHC* → C2* + H*", "times": "4", "rev-vdW-DF2": [0.4, 1.44, -0.4, 2.0, 3.7], "r²SCAN+rVV10": [0.31, 1.44, -0.4, 2.0, 3.7], "optB88-vdW": [0.47, 1.51, -1.2, 1.3, 3.1], "RPBE": [0.49, 1.49, -1.0, 1.5, 3.3], "bonds_at_the_saddle": "C–H 1.46 Å", "log10_prefactor": 14.6}, {"step": "C2* + O* → CCO*", "times": "4", "rev-vdW-DF2": [0.18, 1.66, -4.6, -1.5, 0.6], "r²SCAN+rVV10": [0.36, 1.82, -6.3, -2.9, -0.6], "optB88-vdW": [0.07, 1.6, -3.9, -1.0, 1.1], "RPBE": [-0.18, 1.67, -4.7, -1.6, 0.6], "bonds_at_the_saddle": "C–O 1.85 Å", "log10_prefactor": 13.1}, {"step": "CCO* → CO* + C*", "times": "4", "rev-vdW-DF2": [-0.98, 0.49, 8.1, 8.9, 9.5], "r²SCAN+rVV10": [-1.14, 0.44, 8.6, 9.3, 9.8], "optB88-vdW": [-0.84, 0.61, 6.8, 7.8, 8.6], "RPBE": [-0.78, 0.59, 7.0, 8.0, 8.7], "bonds_at_the_saddle": "C–C 1.67 Å", "log10_prefactor": 13.2}, {"step": "CO* + O* → CO2*", "times": "4", "rev-vdW-DF2": [1.28, 1.52, -3.3, -0.5, 1.5], "r²SCAN+rVV10": [1.24, 1.58, -4.0, -1.0, 1.0], "optB88-vdW": [1.27, 1.46, -2.7, 0.1, 2.0], "RPBE": [1.4, 1.51, -3.2, -0.4, 1.6], "bonds_at_the_saddle": "C–O 1.68 Å", "log10_prefactor": 12.9}, {"step": "CO2* → CO2(g)", "times": "4", "rev-vdW-DF2": [0.86, 0.86, 7.4, 9.0, 10.1], "r²SCAN+rVV10": [1.14, 1.14, 4.4, 6.5, 8.0], "optB88-vdW": [0.79, 0.79, 8.1, 9.6, 10.6], "RPBE": [-0.15, 0.0, 13.0, 13.1, 13.1], "log10_prefactor": 16.5}, {"step": "CH* → C* + H*", "times": "2", "rev-vdW-DF2": [-0.12, 0.9, 5.1, 6.6, 7.6], "r²SCAN+rVV10": [-0.23, 0.88, 5.3, 6.8, 7.8], "optB88-vdW": [-0.03, 1.01, 4.0, 5.7, 6.8], "RPBE": [-0.03, 0.97, 4.4, 6.0, 7.1], "bonds_at_the_saddle": "C–H 1.47 Å", "log10_prefactor": 14.5}, {"step": "2 H* → H2*, with no saddle by assumption", "times": "7", "note": "Many starts of H2* fell apart as they relaxed on the learned potential PET-MAD, so the simulation lets it split and rejoin with no saddle, beside any path that has one. DFT didn't test that.", "reaction_energy_eV": {"rev-vdW-DF2": 0.81, "r²SCAN+rVV10": 0.92, "optB88-vdW": 0.74, "RPBE": 0.74}}, {"step": "H2* → H2(g)", "times": "7", "rev-vdW-DF2": [0.53, 0.53, 9.0, 9.9, 10.5], "r²SCAN+rVV10": [0.68, 0.68, 7.4, 8.6, 9.4], "optB88-vdW": [0.47, 0.47, 9.6, 10.4, 10.9], "RPBE": [0.32, 0.32, 11.3, 11.8, 12.1], "log10_prefactor": 14.6}, {"step": "Ru* → Ru(s)", "reaction_energy_eV": {"rev-vdW-DF2": -0.82, "r²SCAN+rVV10": -0.86, "optB88-vdW": -0.75, "RPBE": -0.7}}]}, {"dose": "O2", "sum": "12 O2(g) + 8 C* → 8 CO2(g) + 8 O*", "steps": [{"step": "O2(g) → O2*", "times": "12", "rev-vdW-DF2": [-2.42, 0.0, 5.2, 5.1, 5.1], "r²SCAN+rVV10": [-2.37, 0.0, 5.2, 5.1, 5.1], "optB88-vdW": [-2.47, 0.0, 5.2, 5.1, 5.1], "RPBE": [-1.76, 0.0, 5.2, 5.1, 5.1]}, {"step": "O2* → 2 O*, with no saddle by assumption", "times": "12", "note": "Many starts of O2* fell apart as they relaxed on the learned potential PET-MAD, so the simulation lets it split and rejoin with no saddle, beside any path that has one. DFT didn't test that.", "reaction_energy_eV": {"rev-vdW-DF2": -3.86, "r²SCAN+rVV10": -4.11, "optB88-vdW": -3.81, "RPBE": -3.61}}, {"step": "C* + O* → CO*", "times": "8", "rev-vdW-DF2": [0.78, 2.29, -10.9, -6.7, -3.7], "r²SCAN+rVV10": [0.95, 2.45, -12.6, -8.1, -4.9], "optB88-vdW": [0.69, 2.28, -10.8, -6.6, -3.6], "RPBE": [0.52, 2.25, -10.5, -6.4, -3.4], "bonds_at_the_saddle": "C–O 1.76 Å", "log10_prefactor": 13.4}, {"step": "CO* + O* → CO2*", "times": "8", "values": "as above"}, {"step": "CO2* → CO2(g)", "times": "8", "values": "as above"}]}]}, "competing_reactions": {"fastest_steps_of_each_reactant_and_ligand": {"Ru(C6H6)(chd)*": [{"step": "Ru(C6H6)(chd)* → Ru(cyclo[CCHCHCHCHCH])(chd)* + H*", "values": "as above"}, {"step": "Ru(C6H6)(chd)* → Ru(chd)* + C6H6*", "note": "Its top isn't a converged saddle, but is held where a learned potential's was. In DFT further bonds parted beyond its top.", "rev-vdW-DF2": [-3.29, 0.61, 8.0, 8.8, 9.4], "r²SCAN+rVV10": [-3.58, 0.59, 8.2, 9.0, 9.5], "optB88-vdW": [-3.18, 0.69, 7.0, 8.0, 8.7], "RPBE": [-2.12, 1.07, 3.0, 4.7, 5.9], "log10_prefactor": 14.1}, {"step": "Ru(C6H6)(chd)* → Ru(cyclo[CH2CHCHCHCHCH])(C6H6)* + H*", "rev-vdW-DF2": [-3.57, 0.82, 6.2, 7.4, 8.3], "r²SCAN+rVV10": [-3.92, 0.8, 6.4, 7.6, 8.4], "optB88-vdW": [-3.38, 0.89, 5.4, 6.8, 7.7], "RPBE": [-2.15, 1.04, 3.8, 5.4, 6.6], "bonds_at_the_saddle": "C–H 1.44 Å", "log10_prefactor": 14.6}, {"step": "Ru(C6H6)(chd)* → Ru(C6H6)(chd)(g)", "rev-vdW-DF2": [1.96, 1.96, -2.5, 1.1, 3.5], "r²SCAN+rVV10": [2.35, 2.35, -6.7, -2.4, 0.6], "optB88-vdW": [1.88, 1.88, -1.7, 1.7, 4.1], "RPBE": [0.14, 0.14, 13.0, 13.1, 13.1], "log10_prefactor": 18.3}], "O2*": [{"step": "O2* → 2 O*", "note": "Its lowest proposed path had no saddle. Any further barrier is the height of a pose on that path over the lowest one.", "rev-vdW-DF2": [-3.86, 0.0, 13.0, 13.1, 13.1], "r²SCAN+rVV10": [-4.11, 0.0, 13.0, 13.1, 13.1], "optB88-vdW": [-3.81, 0.0, 13.0, 13.1, 13.1], "RPBE": [-3.61, 0.0, 13.0, 13.1, 13.1], "log10_prefactor": 13.1}, {"step": "O2* → O2(g)", "rev-vdW-DF2": [2.42, 2.42, -9.1, -4.7, -1.7], "r²SCAN+rVV10": [2.37, 2.37, -8.6, -4.3, -1.3], "optB88-vdW": [2.47, 2.47, -9.6, -5.1, -2.0], "RPBE": [1.76, 1.76, -2.1, 1.1, 3.3], "log10_prefactor": 16.6}], "chd*": [{"step": "chd* → cyclo[CH2CHCHCHCHCH]* + H*", "rev-vdW-DF2": [-0.67, 0.0, 13.0, 13.1, 13.1], "r²SCAN+rVV10": [-0.71, 0.03, 13.0, 13.1, 13.1], "optB88-vdW": [-0.68, 0.0, 13.0, 13.1, 13.1], "RPBE": [-0.65, 0.0, 13.0, 13.1, 13.1], "bonds_at_the_saddle": "C–H 1.39 Å", "log10_prefactor": 13.1}, {"step": "chd* → chd(g)", "rev-vdW-DF2": [2.73, 2.73, -10.9, -5.7, -2.2], "r²SCAN+rVV10": [3.18, 3.18, -15.7, -9.7, -5.5], "optB88-vdW": [2.5, 2.5, -8.4, -3.7, -0.4], "RPBE": [0.89, 0.89, 8.7, 10.4, 11.6], "log10_prefactor": 18.3}], "C6H6*": [{"step": "C6H6* → cyclo[CCHCHCHCHCH]* + H*", "values": "as above"}, {"step": "C6H6* + O* → cyclo[CCHCHCHCHCH]* + OH*", "rev-vdW-DF2": [0.53, 1.51, -1.8, 0.8, 2.6], "r²SCAN+rVV10": [0.5, 1.58, -2.6, 0.1, 2.1], "optB88-vdW": [0.54, 1.55, -2.2, 0.5, 2.3], "RPBE": [1.59, -2.6, 0.1, 2.0], "bonds_at_the_saddle": "C–H 1.44 Å, H–O 1.19 Å", "log10_prefactor": 14.1}, {"step": "C6H6* → C6H6(g)", "rev-vdW-DF2": [2.67, 2.67, -11.5, -6.5, -3.0], "r²SCAN+rVV10": [3.08, 3.08, -15.8, -10.0, -6.0], "optB88-vdW": [2.39, 2.39, -8.5, -4.0, -0.9], "RPBE": [0.83, 0.83, 8.2, 9.7, 10.8], "log10_prefactor": 17.0}]}, "the_precursor_alone": {"about": "One dose and purge of the precursor on the clean face at 400 °C, in rev-vdW-DF2's simulation.", "gases_given_off_less_taken_up_per_nm2": {"H2(g)": 5.9, "Ru(C6H6)(chd)(g)": -1.5, "C6H6(g)": 0.31}, "left_on_each_nm2": {"CCHCHC*": 4.0, "C*": 0.49, "C2*": 0.16}, "one_of_its_routes": "Ru(C6H6)(chd)(g) → Ru(s) + 3 CCHCHC* + 4 H2(g)", "steps": [{"step": "Ru(C6H6)(chd)(g) → Ru(C6H6)(chd)*", "values": "as above"}, {"step": "Ru(C6H6)(chd)* → Ru(cyclo[CCHCHCHCHCH])(chd)* + H*", "values": "as above"}, {"step": "Ru(cyclo[CCHCHCHCHCH])(chd)* → Ru(chd)* + cyclo[CCHCHCHCHCH]*", "values": "as above"}, {"step": "Ru(chd)* → Ru(cyclo[CH2CHCHCHCHCH])* + H*", "values": "as above"}, {"step": "Ru(cyclo[CH2CHCHCHCHCH])* → Ru* + cyclo[CH2CHCHCHCHCH]*", "values": "as above"}, {"step": "cyclo[CH2CHCHCHCHCH]* → C6H6* + H*", "values": "as above"}, {"step": "C6H6* → cyclo[CCHCHCHCHCH]* + H*", "values": "as above"}, {"step": "cyclo[CCHCHCHCHCH]* → cyclo[CCCHCHCHCH]* + H*", "times": "2", "values": "as above"}, {"step": "cyclo[CCCHCHCHCH]* → CCHCHCHCHC*", "times": "2", "values": "as above"}, {"step": "CCHCHCHCHC* → CCHCHCCHC* + H*", "times": "2", "values": "as above"}, {"step": "CCHCHCCHC* → CHCCHCHC* + C*", "times": "2", "values": "as above"}, {"step": "CHCCHCHC* → CCHCHC* + CH*", "times": "2", "values": "as above"}, {"step": "CH* + C* → CHC*", "times": "2", "rev-vdW-DF2": [1.05, 1.58, -3.8, -0.8, 1.3], "r²SCAN+rVV10": [1.2, 1.72, -5.2, -2.0, 0.2], "optB88-vdW": [0.97, 1.55, -3.5, -0.6, 1.4], "RPBE": [0.96, 1.52, -3.1, -0.3, 1.7], "bonds_at_the_saddle": "C–C 1.92 Å", "log10_prefactor": 13.1}, {"step": "2 CHC* → CCHCHC*", "rev-vdW-DF2": [-0.2, 1.27, -0.8, 1.6, 3.3], "r²SCAN+rVV10": [-0.11, 1.41, -2.3, 0.4, 2.2], "optB88-vdW": [-0.28, 1.22, -0.3, 2.0, 3.6], "RPBE": [-0.21, 1.32, -1.3, 1.1, 2.9], "bonds_at_the_saddle": "C–C 2.02 Å", "log10_prefactor": 12.8}, {"step": "2 H* → H2*, with no saddle by assumption", "times": "4", "values": "as above"}, {"step": "H2* → H2(g)", "times": "4", "values": "as above"}, {"step": "Ru* → Ru(s)", "values": "as above"}]}, "by_thermodynamics": {"about": "Each reactant's most favourable overall reaction by itself or with the film, whatever its rate, among the calculated solids and this network's gases, by rev-vdW-DF2's free energy at 300 °C.", "Ru(C6H6)(chd)": {"reaction": "Ru(C6H6)(chd)(g) → Ru(s) + 17/2 C(s) + 7/2 CH4(g)", "electronic energy, and free energy at 200, 300 and 400 °C with each gas at 1 bar, in eV": {"rev-vdW-DF2": [-5.39, -7.0, -7.3, -7.58], "r²SCAN+rVV10": [-5.57, -7.17, -7.47, -7.75], "optB88-vdW": [-5.54, -7.15, -7.45, -7.73], "RPBE": [-4.44, -6.05, -6.35, -6.63]}, "agreement": "The functionals agree on the sign at 300 °C, where they differ by up to 1.12 eV, or 16% of its mean size."}, "O2": {"reaction": "Ru(s) + O2(g) → RuO2(s)", "electronic energy, and free energy at 200, 300 and 400 °C with each gas at 1 bar, in eV": {"rev-vdW-DF2": [-3.52, -2.56, -2.37, -2.18], "r²SCAN+rVV10": [-3.73, -2.77, -2.58, -2.4], "optB88-vdW": [-3.79, -2.83, -2.64, -2.45], "RPBE": [-2.5, -1.54, -1.35, -1.16]}, "agreement": "The functionals agree on the sign at 300 °C, where they differ by up to 1.29 eV, or 58% of its mean size."}}, "decomposition_in_the_gas": {"method": "Single points in Gaussian bases in our DFT code, on PBE0-D3(BJ) structures, for the single steps that a search with the learned potential OrbMol-v2 found likeliest. Saddles have transition-state theory's rates, and bonds that break without one a ceiling, from rejoining at every collision. The rates are for 10 Pa of the vapour in 100 Pa of N2, and are forward ones alone, so less is lost where the products rejoin. Surfaces, chains and routes of several steps aren't counted, and can be far faster. Against 5 measured rates of silanes' and aluminium alkyls' eliminations at high pressure, the rates were off by a mean factor of 18.1 in ωB97M-V, 19.8 in PBE0-D3(BJ) and 86.0 in r²SCAN-D4. As free-energy barriers, in ωB97M-V, 8 differences between them of over 0.2 eV (0.68 on average) were 29% off, and 100% had the right sign. So ωB97M-V missed our pass mark (tenfold, with differences under 50% off and 85% right in sign). No transition metal's rate was checked, nor the slowing at low pressure. These rates aren't in the simulation.", "Ru(C6H6)(chd)": {"fastest_at_400_°C": "Ru(C6H6)(chd) → Ru(chd) + C6H6", "doubts": ["A cyclic diene can pass its hydrogens to the metal and on to another ligand, or lose them as H2, in several steps, which the total lacks.", "Some of these results are doubtful; see the notes after them."], "log10 of a ceiling on the calculated channels' forward rate per second at 200, 300 and 400 °C": {"ωB97M-V": [-14.0, -8.3, -4.3], "PBE0-D3(BJ)": [-14.0, -8.3, -4.3], "r²SCAN-D4": [-15.0, -9.1, -5.0], "ωB97M(2)": [-20.2, -13.4, -8.6], "CCSD(T)": [-17.6, -11.3, -6.8]}, "notes_on_the_results": {"doubts": ["ωB97M-V's energy of Ru(C6H6)(chd) → Ru(chd) + C6H6 is 33 kJ/mol below CCSD(T)'s 338 (both electronic), so the main value is unsure.", "The energy of Ru(C6H6)(chd) → Ru(chd) + C6H6 by ωB97M(2) lies 47 kJ/mol outside the other functionals' 305 to 314 (all electronic). Either side may be wrong."]}}, "O2": {"fastest_at_400_°C": "O2 → 2 O", "log10 of a ceiling on the calculated channels' forward rate per second at 200, 300 and 400 °C": {"ωB97M-V": [-48.3, -38.7, -32.0], "PBE0-D3(BJ)": [-49.1, -39.4, -32.5], "r²SCAN-D4": [-51.4, -41.2, -34.1], "ωB97M(2)": [-47.9, -38.4, -31.7], "CCSD(T)": [-45.8, -36.6, -30.2]}}}}, "simulated_growth": {"about": "Simulated every 25 °C. Growth is the metal's atoms a nm² in the last cycle, and counts from 0.15. It's unlimited, as in chemical vapour deposition, if it's over 30 or if a dose of the precursor by itself still deposits over a quarter as much after 200 to 1,900 s of it, on the shared steps, which lack any traps or routes that this cycle's add. That deposit may then still be changing, by tenfold or more. What one reactant deposits otherwise is named at about that share, and etching is a net loss of the metal. Such rates assume an endless supply of gas. Self-limited growth needn't be saturated, since the cycle may clear the residues that stop a reactant by itself. A window is where growth is self-limited, the metal's share of the deposit is within 9 at.% of the film's, the precursor doesn't go on depositing with its residues, and no foreign solid is named. One is named only if it's favoured at the end of every dose (in unlimited growth, of the precursor's), among the elements and the incomplete set of compounds, nearly all binary, that were calculated. The face also has to hold over one atom a nm² of each of its foreign elements, even if only in whole ligands, so a solid may be favoured within a window too. Of several, the one that gains most for each of its atoms is named, though another may be more stable. All four functionals put every checked deposition from a halide, a carbonyl or RuO4 too far uphill, by about half of its enthalpy's mean size, so a lack of growth, or etching, may be false even where they agree.", "doubt": "The precursor's carbon has no sink in the model's main runs, so any that stays shuts the face, and limits the growth by assumption. A lack of deposition by the precursor alone, or a window's upper end, is therefore no sign that it's stable. In the other limit, if its carbon can also become graphite with no barrier, which may be too easy, the precursor alone first goes on depositing at 325 °C in rev-vdW-DF2. Only bare C atoms and chains become graphite, so any other fragments can jam the face, and delay that by over 100 K. RuO3 leaves as fast as its vapour pressure in the model allows at 625 to 650 °C in r²SCAN+rVV10. That rate is an upper bound, and the pressure can be several powers of ten off, so any etching, onset or end of growth there is unsure. Up to 400 °C the film is etched as RuO4 in only some functionals (325 to 400 °C in RPBE), so that may be their error. Near or below the simulated amounts of O*, DFT's layers rebuild the face or react, so their saturation is unsure, and a real face may go on reacting. Whether rev-vdW-DF2 has a window rests on which adsorbates are assumed to crowd each other.", "rev-vdW-DF2": {"outcomes": {"50 to 250 °C": "no growth of Ru, with solid RuO2 favoured", "275 °C": "self-limited growth, with solid RuO2 favoured", "300 to 600 °C": "self-limited growth", "625 °C": "no growth of Ru", "650 °C": "etching"}, "°C": [100, 150, 200, 250, 300, 350, 400], "Ru in a cycle": [0, 0, 0, 0, 2.3, 2.4, 2.6], "Ru from the precursor alone, with no sink for its carbon": [0.028, 0.0064, 0, 0, 0, 0, 0], "Ru from the precursor alone, if its residues can form solids, and its carbon graphite, with no barrier": [0.028, 0.0064, 0, 0, 0.039, 2.9, 6.9], "C left in broken ligands by its first dose": [15, 15, 15, 15, 16, 17, 17], "at_250_°C_where_the_cycles_give_no_growth": {"left_on_each_nm2": {"O*": 14, "RuO(chd)*": 1.4, "CCHCHCCHC*": 0.72, "CCHCHC*": 0.69}, "most_limiting_step": "Ru(chd)* → Ru(cyclo[CH2CHCHCHCHCH])* + H*, in the dose and purge of Ru(C6H6)(chd). Its barrier on the bare face is 0.57 eV. Made ten times faster both ways, it raises the growth a few cycles later from 4.8e-06 to 4.7e-05, the most of 26 tried that pile up no residue. Over the last 20 of 200 more cycles the mean growth is 4.9e-05 with that haste, and 5e-06 without."}}, "r²SCAN+rVV10": {"outcomes": {"50 to 300 °C": "no growth of Ru, with solid RuO2 favoured", "325 to 650 °C": "self-limited growth"}, "°C": [100, 150, 200, 250, 300, 350, 400], "Ru in a cycle": [0, 0, 0, 0, 0, 3.0, 3.1], "Ru from the precursor alone, with no sink for its carbon": [0.99, 0.0065, 0, 0, 0, 0, 0], "Ru from the precursor alone, if its residues can form solids, and its carbon graphite, with no barrier": [1.0, 0.008, 0, 0, 0.01, 0.27, 3.6], "C left in broken ligands by its first dose": [15, 15, 15, 17, 17, 18, 18], "at_300_°C_where_the_cycles_give_no_growth": {"left_on_each_nm2": {"O*": 13, "CCHCHC*": 3.8, "RuO(chd)*": 0.29}, "most_limiting_step": "Ru(chd)* → Ru(cyclo[CH2CHCHCHCHCH])* + H*, in the dose and purge of Ru(C6H6)(chd). Its barrier on the bare face is 0.66 eV. Made ten times faster both ways, it raises the growth a few cycles later from 1.1e-05 to 0.0001, the most of 28 tried that pile up no residue. Over the last 20 of 200 more cycles the mean growth is 0.00018 with that haste, and 1.9e-05 without."}}, "optB88-vdW": {"outcomes": {"50 to 250 °C": "no growth of Ru, with solid RuO2 favoured", "275 to 300 °C": "self-limited growth, with solid RuO2 favoured", "325 to 600 °C": "self-limited growth", "625 to 650 °C": "etching"}, "°C": [100, 150, 200, 250, 300, 350, 400], "Ru in a cycle": [0, 0, 0, 0, 1.7, 2.0, 2.1], "Ru from the precursor alone, with no sink for its carbon": [0.0075, 0, 0, 0, 0, 0, 0], "Ru from the precursor alone, if its residues can form solids, and its carbon graphite, with no barrier": [0.0075, 0, 0, 0.015, 1.1, 2.7, 7.9], "C left in broken ligands by its first dose": [15, 15, 15, 15, 15, 15, 15], "at_250_°C_where_the_cycles_give_no_growth": {"left_on_each_nm2": {"O*": 14, "RuO(chd)*": 2.2, "CCHCHC*": 0.07, "CCHCHCCHC*": 0.061}, "most_limiting_step": "Ru(chd)* → Ru(cyclo[CH2CHCHCHCHCH])* + H*, in the dose and purge of Ru(C6H6)(chd). Its barrier on the bare face is 0.62 eV. Made ten times faster both ways, it raises the growth a few cycles later from 4.4e-06 to 4.3e-05, the most of 23 tried that pile up no residue. Over the last 20 of 200 more cycles the mean growth is 4.1e-05 with that haste, and 4.5e-06 without."}}, "RPBE": {"outcomes": {"50 to 250 °C": "no growth of Ru, with solid RuO2 favoured", "275 to 650 °C": "etching"}, "°C": [100, 150, 200, 250, 300, 350, 400], "Ru in a cycle": [0, 0, 0, -0.0056, -0.25, -0.37, -0.65], "Ru from the precursor alone, with no sink for its carbon": [0, 0, 0, 0, 0, 0, 0], "Ru from the precursor alone, if its residues can form solids, and its carbon graphite, with no barrier": [0, 0, 0, 0, 0, 0, 0], "C left in broken ligands by its first dose": [0, 0, 0, 0, 0, 0, 0], "at_250_°C_where_the_cycles_give_no_growth": {"left_on_each_nm2": {"O*": 10}}}, "rev-vdW-DF2, if every adsorbate crowds every other": {"50 to 150 °C": "no growth of Ru, with solid RuO2 favoured", "175 to 350 °C": "no growth of Ru, with solid C favoured", "375 to 475 °C": "self-limited growth, with solid C favoured", "500 °C": "etching, with solid RuO2 favoured", "525 to 650 °C": "etching"}}, "one_simulated_cycle": {"about": "Cycle 3 of rev-vdW-DF2's simulation at 350 °C, on each nm². Only the largest amounts are given.", "doses": [{"dose": "Ru(C6H6)(chd)", "gases_given_off_less_taken_up": {"H2(g)": 7.8, "CO(g)": 4.2, "Ru(C6H6)(chd)(g)": -2.4, "H2O(g)": 1.7, "CO2(g)": 1.7, "C6H6(g)": 1.3}, "left_after_its_purge": {"O*": 3.3, "CCHCHC*": 3.0, "C*": 1.2, "CCHCHCC*": 0.43}}, {"dose": "O2", "gases_given_off_less_taken_up": {"O2(g)": -22, "CO2(g)": 15, "H2O(g)": 3.4}, "left_after_its_purge": {"O*": 12}}]}, "simulated_window_up_to_400_°C": {"rev-vdW-DF2": "300 to 400 °C", "r²SCAN+rVV10": "325 to 400 °C", "optB88-vdW": "325 to 400 °C", "RPBE": "none", "agreement": "The functionals disagree on whether there is one.", "rev-vdW-DF2, if every adsorbate crowds every other": "none", "what the precursor's own deposition leaves of each window if its carbon can also become graphite with no barrier": {"rev-vdW-DF2": "300 °C", "r²SCAN+rVV10": "325 to 350 °C", "optB88-vdW": "none"}, "caveat": "Within rev-vdW-DF2's window, a long dose of the precursor by itself favours solid C. It might go on decomposing on that solid, which the model can't show, so a real window may end far lower.", "solids_within_a_cycle": "At 350 °C rev-vdW-DF2 favours solid C after Ru(C6H6)(chd), by 0.48 eV an atom; and RuO2 after O2, by 0.64 eV an atom. The model keeps such atoms on top, for another dose to remove, so a real film may be less pure, or that solid.", "self-limited growth, without the window's other conditions": {"rev-vdW-DF2": "275 to 400 °C", "r²SCAN+rVV10": "325 to 400 °C", "optB88-vdW": "275 to 400 °C", "RPBE": "none"}}}